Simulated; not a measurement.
{"formula": "MnCO3", "space_group": "R-3c", "property": "the elastic constants, and the bulk, shear and Young's moduli", "method": {"name": "small strains, starting from the crystal as relaxed in vdW-DF-cx", "program": "VASP 6.6.1", "run_in": "vdW-DF-cx", "as_run": ["VASP strained the relaxed crystal, in vdW-DF-cx."], "by_quantity": ["bulk modulus: vdW-DF-cx, Hill's mean"], "in_general": "The cell is strained slightly along each independent direction, its atoms are relaxed, and the elastic constants are read from the stresses, in the ground state's own method and magnetic order. The moduli are Hill's means for a dense polycrystal at 0 K. They say how a perfect crystal gives at first, and nothing of when it yields or breaks. Our DFT code, VASP or ABINIT gives the forces and stresses, and our own scripts fit the constants to them. Outside our DFT code they also relax the atoms, and they correct VASP's stress for its cutoff."}, "notes": ["VASP strained the relaxed crystal, in vdW-DF-cx."], "structure": {"cell": {"a": 4.767, "c": 15.417}, "sites": [["Mn", "6b", 0, 0, 0], ["C", "6a", 0, 0, 0.25], ["O", "18e", 0.2719, 0, 0.25]], "relaxed_in": "vdW-DF-cx", "starting_structure": "a measured one from the Crystallography Open Database"}, "values": {"bulk_modulus_in_GPa": 105, "shear_modulus_in_GPa": 45, "Young's_modulus_in_GPa": 118}, "notes_on_the_results": {"notes": ["Elastic constants in GPa (atoms relaxed under strains of about 1%, x along a and y in the plane of a and b): C₁₁ = 207, C₁₂ = 88.6, C₁₃ = 70.0, C₃₃ = 119, C₄₄ = 40.7, C₁₄ = 16.8.", "A polycrystal, by Hill's mean: bulk modulus 105 GPa, shear modulus 45.0 GPa, Young's modulus 118 GPa, Poisson's ratio 0.31."]}, "run_times": {"this_calculation": ["The learned potential PET-OMat, finite-difference Hessian to precondition DFT's relaxation, 5 runs (10 atoms): 7 to 9 s each on 4 vCPUs (AMD EPYC), summing to 41 s.", "VASP, vdW-DF-cx relaxation in a fixed cell for the elastic constants, 5 runs (10 atoms, 196 k-points, spin-polarised): from 2.1 min (2 steps) to 7.1 min (3 steps) on 16 vCPUs, summing to 24 min.", "Together these used 6.5 vCPU-hours."]}}